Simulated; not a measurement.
{"formula": "Fe2B", "space_group": "I4/mcm", "property": "barrier to an atom's migration", "of": {"atom": "Fe", "mechanism": "vacancy", "path": "the easiest that leads in all three directions"}, "method": {"name": "r²SCAN in a supercell, on paths from nudged elastic bands in the learned potential PET-OMat", "program": "The DFT code, with UPET 0.3.1 and ASE 3.30 for the paths"}, "notes": ["The barrier is the least energy, above the lowest form of one isolated vacancy, at which the hops that were found join into one network in three directions. The energy to make the vacancy, its binding to other defects, and zero-point motion are left out.", "The supercell has 48 atoms and repeats every 8.4 Å, with the crystal's lattice held. The vacancy is neutral, since the crystal is a metal.", "The potential's own values and the size corrections come from structures that the learned potential PET-OMat relaxed and DFT didn't. The potential was trained on PBE.", "Each energy has its own size correction, for the strain between the defect and its periodic copies, which the potential finds in a cell of 288 atoms.", "For such a defect a potential can be much farther from DFT than for a simple ion in a salt. PET-OMat takes no spins as input, and learned mostly from parallel ones.", "Fixed settings of the search for hops, unless a run says otherwise: BFGS relaxes the defect's forms to 0.015 eV/Å or for 150 steps, whichever comes first. A band starts with 5 to 9 images between its ends, and has springs of 1 eV/Å² and the improved tangent. FIRE moves it to 0.3 eV/Å or for 25 steps, and then, with its top image climbing and looser limits for the others, to 0.04 eV/Å or for 80 steps. A band that passes a resting place is split there. A top image that hasn't settled is then moved on its own, by BFGS. A hop is given up if its ends relax to other places, if over 0.12 eV/Å is left on its top image, or if an atom jumps over 2.2 Å between images. In a larger cell BFGS relaxes each form and saddle to 0.01 eV/Å or for 110 steps, with a saddle kept from moving along its band. Any band still running 120 minutes into the search is stopped, and so is any relaxation at 180 minutes.", "Fixed settings of DFT's correction of a hop: it takes up to 10 quasi-Newton steps, which start from the potential's force constants and move no atom over 0.2 Å. They end once the next is predicted to change the energy by under 0.02 eV, or 0.06 after the last that is allowed, and that change is added. A saddle whose first forces reach 0.15 eV/Å (rms) is also tested by a step off it.", "The remaining notes are on the crystal's structure and ground state.", "r²SCAN can give a metal moments that are too large, or that the real one lacks, and can choose the wrong order."], "caution": "Some of these results are doubtful; see the notes after them.", "values": {"barrier_in_all_three_directions_eV": 1.85, "hops_calculated_in_DFT": [{"between": "two Fe sites", "length_Å": 2.68, "direction": "in the ab plane", "saddle_above_the_lowest_form_eV": 1.85}], "neighbours_of_the_moving_atom": {"at_the_limiting_saddle": "2 B at 2.00 Å and 3 Fe at 2.32 Å", "nearest_other_atom_there": "B at 2.64 Å", "nearest_B_there_had_they_not_moved": "1.65 Å", "nearest_B_when_it_is_on_its_lattice_site": "4 at 2.17 Å"}, "size_correction_in_the_barrier_eV": 0.01, "by_the_learned_potential_alone": {"barrier_in_all_three_directions_eV": 1.9, "energies_along_the_limiting_hop_without_size_correction_eV": [0.0, 0.27, 1.21, 1.89, 1.29, 0.27, 0.02], "limiting_hop_bows_by_Å": 0.1}}, "structure": {"cell": {"a": 5.095, "c": 4.231}, "sites": [["Fe", "8h", 0.1676, 0.6676, 0], ["B", "4a", 0, 0, 0.25]], "relaxed_in": "r²SCAN", "starting_structure": "a measured one from the Crystallography Open Database"}, "ground_state": {"method": "r²SCAN", "program": "dft", "energy_above_hull_meV_per_atom": 0, "magnetic_order": "ferromagnetic"}, "notes_on_the_results": {"notes": ["The path also needs 1 other kind of hop, with a lower saddle, which this calculation left to the potential.", "The supercell's net moment is 72.0 μB with the vacancy at rest, and 72.1 at the saddle, where the moving Fe has 2.6. Each was started from one pattern of spins, and other states of the spins or orbitals, which weren't searched, could shift the barrier.", "On the potential's vacancy and saddle, r²SCAN found forces of 0.15 eV/Å (rms). Relaxing them in r²SCAN moved atoms by up to 0.06 Å. That took 1 step for the vacancy and 2 steps for the saddle.", "The easiest path, which crosses the crystal in the (110) plane, takes 1.25 eV, by a calculation that rests partly on structures which only the potential relaxed.", "In the supercell the potential has 1.37 eV for the saddle that limits its own easiest path, and on the same structures, with no atom moved, a second potential, MACE-MPA-0, has 1.43 eV.", "The search follows a limited number of forms and hops, and can miss a lower path. Of 5 candidate hops, 3 were followed to a saddle.", "The remaining notes are on the crystal's structure and ground state.", "Learned potentials relaxed some other structures of this formula and put them higher, and DFT didn't calculate them, so one may still be lower."]}, "run_times": {"this_property": ["The learned potential PET-OMat, relaxations and nudged elastic bands for a vacancy's hops (47 atoms, at least 3 paths, minima and saddles relaxed again with 287 atoms): 95 s on 16 vCPUs (AMD EPYC).", "The learned potential PET-OMat, finite-difference Hessian to precondition DFT's steps, 2 runs (47 atoms): 28 to 37 s each on 4 vCPUs (AMD EPYC).", "r²SCAN single point, 6 runs (47 atoms, 5×5×5 k-mesh, spin-polarised): 4.8 to 14 min each on 16 vCPUs (AMD EPYC), summing to 49 min.", "Together these used 14 vCPU-hours."]}}